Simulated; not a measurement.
{"step": "Co(tmeda)Cl2* + SiI3* → Co(tmeda)Cl* + SiClI3*", "abbreviations": {"tmeda": "tetramethylethylenediamine, C6H16N2"}, "face": "CoSi₂(111)", "about": "Part of a network of reactions for the thermal atomic layer deposition of CoSi2 on itself. The slab was cut from the crystal at rev-vdW-DF2's lattice (a = 5.349 Å), and is 10.7 Å thick, with its lowest 50% of atoms held and Si outermost. In rev-vdW-DF2 it had the lowest surface energy of 18 endings of 9 low-index faces that aren't polar, each in its smallest cell, at chemical potentials midway between those of the film's equilibria with its two neighbouring solids. In rev-vdW-DF2's tests of this slab with Cl, CO and an adatom, a finer k-mesh than the energies' moved an energy of adsorption by up to 0.02 eV (1.6%), a wider cell (where the site was the same) by 0.01 eV (1.2%), and more held layers by 0.09 eV (7.5%), where the percentages are of those energies' mean size.", "method": "Plane-wave PAW DFT in our DFT code. rev-vdW-DF2 made the structures and vibrations, from starts that learned potentials proposed, and r²SCAN+rVV10, optB88-vdW and RPBE are single points on those structures. optB88-vdW is close kin to rev-vdW-DF2, so their agreement shows little, and RPBE has no dispersion, so it binds large fragments too weakly. A star marks what is adsorbed. Each fragment is alone in its cell on a clean face, where a film that grows is crowded and rough. Energies are electronic, with no zero-point energy unless they say so. The slab is Co48Si96, with its lowest 72 atoms held, in a cell of 1.49 nm² by 30 Å, with a dipole correction. Its k-mesh is 2×2 shifted for structures and 3×3 shifted for energies, which are extrapolated from a Gaussian smearing of 0.2 eV. Each energy had a search for lower electronic states. rev-vdW-DF2's also tested for a magnet, and the other methods have spin only where it found one. Wavenumbers are with the slab held still, so by the reduced mass the stretch of a bond to one of its atoms is too low, by up to about half where that atom is much the lighter. Reactants and products are each at their lowest found, and apart, from runs that aren't among those timed here. For a metal complex that any cycle doses, a whole silane, H2, O2, O3 and N2O, that is only among the forms in which it lands from the gas. Atoms count as bonded within 1.22 times the sum of their covalent radii plus 0.1 Å, and hollows of different stacking aren't told apart.", "search": "The learned potential PET-MAD began 18 scans and 40 guesses with the bonds half made, and refined the lowest, which it also tried at 24 other places. Another learned potential climbed from 32 copies of the lowest tops. A second search began from a low pose of Co(tmeda)Cl2* that DFT had relaxed. DFT tried 2 of the lowest paths, and a lower one may exist. Moves between sites and conformers are taken to be faster than the step. One calculator jumped between all these structures, which is the likely cause of any warning on its trajectory's energy.", "known_errors": ["Against 15 barriers of small molecules on Ru, Rh, Ir and NiAl, derived from measurements (three are those of functionals that match molecular beams, one of them RPBE), the mean absolute error was 0.41 eV (46% of the mean size) in rev-vdW-DF2, 0.50 (55%) in r²SCAN+rVV10, 0.35 (39%) in optB88-vdW and 0.16 (18%) in RPBE. On average rev-vdW-DF2 put the 7 from the gas 0.56 eV (77%) too low, the 5 splittings on the surface 0.29 eV (31%) too low and the 3 recombinations 0.28 eV (22%) too high. In rev-vdW-DF2, 29 differences between them of over 0.2 eV (0.87 on average) were 58% off, and 86% had the right sign. So rev-vdW-DF2 missed our pass mark (0.2 eV and 25%, with differences under 50% off and 85% right in sign). RPBE met it. Trends between faces are barely tested. No measured case had a halogen, a precursor or a large ligand, or was on Mo or a silicide.", "In all 26 whole reactions that were checked against tabulated enthalpies (of metal halides, carbonyls and RuO₄), all four methods put the way from the gaseous precursor to the film too far uphill, by a mean 1.6 to 1.9 eV a molecule (47% to 57% of the mean size). Their spread doesn't show this error, and how it's shared among the steps is unknown.", "A random 162 steps were searched again on PET-MAD alone, about three times as hard and from another seed. In rev-vdW-DF2 its top was over 0.1 eV lower (about 14% of a typical barrier) in 24, and that much higher in 11. Only 10 of the lower ones were converged saddles that lead to the products, and those were at most 0.5 eV lower.", "As a test of the program alone, VASP made r²SCAN+rVV10 single points on the same structures for 1099 steps of smaller fragments without spin. Its barriers differed from our DFT code's by a mean 0.004 eV (0.6% of their mean size), and by at most 0.03."], "outcome": "On the lowest proposed path DFT couldn't converge this step's saddle, so the barrier is only an estimate, which may be too high or too low. The top is no stationary point: DFT relaxed it with its reacting coordinates held where PET-MAD's path was highest, and with springs on any other bond within the adsorbate that was about to part. ", "reaction_energy_eV": {"rev-vdW-DF2": 0.44, "r²SCAN+rVV10": 1.14, "optB88-vdW": 0.43, "RPBE": 0.21, "range": "0.93 eV, 168% of their mean size (0.71 eV without RPBE)", "signs": "agree"}, "in_rev-vdW-DF2": {"apart": {"Co(tmeda)Cl2*": "Co to 1 Co and 2 Si; N to 1 Si; Cl to 1 Si (×2)", "SiI3*": "I to 1 Si (×3); Si to 1 Co and 3 Si", "Co(tmeda)Cl*": "Co to 3 Co and 4 Si; N to 1 Si; Cl to 1 Si", "SiClI3*": "no bond to the slab"}, "at_the_top": {"bonds_to_the_slab_Å": {"Co1–Si(s)": [2.38, 2.47, 2.52, 2.59], "Co1–Co(s)": [2.73, 2.77], "N6–Si(s)": [2.23], "Cl26–Si(s)": [2.22], "Cl27–Si(s)": [2.25], "Si29–Si(s)": [2.42], "I30–Co(s)": [2.75], "I30–Si(s)": [2.98]}, "own_bonds_Å": {"C2–N6": 1.48, "N6–C7": 1.48, "N6–C11": 1.49, "C11–C14": 1.52, "Co1–N17": 2.19, "C14–N17": 1.49, "N17–C18": 1.49, "N17–C22": 1.49, "Co1–Cl26": 2.5, "I28–Si29": 2.51, "Si29–I30": 2.69, "Si29–I31": 2.54}, "bader_charge_e": -1.16, "bader_charges_e": {"Co1": 0.35, "C2": 0.28, "N6": -1.03, "C7": 0.29, "C11": 0.28, "C14": 0.29, "N17": -0.92, "C18": 0.28, "C22": 0.27, "Cl26": -0.68, "Cl27": -0.69, "I28": -0.41, "Si29": 0.81, "I30": -0.26, "I31": -0.4}, "work_function_eV": {"clean": 5.15, "with_it": 4.13}, "d_band_centre_of_the_bonded_atoms_when_clean_eV": -1.25, "moment_of_the_cell_μB": 1.15, "largest_move_of_a_slab_atom_Å": 0.18, "wavenumbers_cm-1": "38i 15 27 29 42 44 61 66 70 72 81 82 93 100 112 120 130 134 143 154 160 189 196 204 220 229 242 260 265 274 289 302 311 326 340 346 347 438 446 482 495 517 769 799 840 957 970 990 1006 1044 1054 1075 1085 1115 1132 1168 1172 1215 1224 1265 1302 1328 1379 1385 1391 1406 1411 1413 1419 1423 1426 1432 1438 1440 1447 1450 1462 2885 2902 2909 2911 2913 2918 2948 2986 3003 3009 3016 3037 3045 3046 3049 3081", "structure_Å": "Co1 0.00 0.00 1.06; C2 -5.19 -1.25 2.80; H3 -5.26 -1.27 3.90; H4 -6.20 -1.23 2.37; H5 -4.68 -2.16 2.45; N6 -4.44 -0.05 2.37; C7 -5.15 1.15 2.88; H8 -4.68 2.07 2.50; H9 -6.18 1.13 2.52; H10 -5.14 1.15 3.98; C11 -3.06 -0.16 2.91; H12 -2.55 -0.94 2.34; H13 -3.14 -0.51 3.96; C14 -2.28 1.15 2.85; H15 -2.54 1.80 3.70; H16 -2.52 1.70 1.93; N17 -0.80 0.93 2.87; C18 -0.46 0.18 4.11; H19 -0.84 -0.85 4.05; H20 -0.90 0.69 4.98; H21 0.63 0.14 4.23; C22 -0.17 2.28 3.01; H23 0.92 2.17 2.96; H24 -0.51 2.94 2.21; H25 -0.45 2.72 3.99; Cl26 2.20 -0.17 2.24; Cl27 -0.50 -2.51 2.19; I28 0.81 -5.82 3.89; Si29 -1.19 -5.59 2.39; I30 -2.10 -8.11 2.20; I31 -3.13 -4.67 3.74; Si(s) 0.03 -0.06 -1.53; Co(s) 1.15 1.79 -0.72; Co(s) -2.12 -0.10 -0.65; Si(s) 2.30 -0.05 0.03; Si(s) -1.02 1.82 -0.09; Si(s) -1.04 -2.01 0.06; Si(s) -4.32 -0.06 0.14; Si(s) -1.01 -5.62 -0.02; Co(s) -2.13 -7.63 -0.51; Si(s) -0.97 -9.62 -0.11"}}, "notes": ["SiClI3* is taken as it lands from the gas, with no full bond from its Si to the slab. A form with one may be much lower, and may be the one in which it lands on another face.", "Whatever has over nine atoms other than H is in a wider cell than the rest. Each energy is taken against its own cell's clean slab.", "In rev-vdW-DF2, r²SCAN+rVV10, optB88-vdW the top lies below the reactants or the products, so the barrier is only the rise to the higher of those."], "run_times": ["a search for a fragment's poses with the learned potential PET-MAD (171 atoms): 2,163 s on 16 vCPUs (Intel Xeon).", "a search for a step's saddles with the learned potential PET-MAD, 2 runs (175 atoms): 6,157 to 8,740 s each on 16 vCPUs (AMD EPYC, Intel Xeon).", "rev-vdW-DF2 search for a saddle and its ends in our DFT code, with the learned potential PET-MAD choosing the steps, 2 runs (175 atoms): 2,324 to 3,925 s each on 16 vCPUs (AMD EPYC).", "rev-vdW-DF2 relaxation of a slab in our DFT code (144 atoms): 66 s on 16 vCPUs (AMD EPYC).", "rev-vdW-DF2 single point on a slab in our DFT code, with a search for lower electronic states, 2 runs (144 atoms): 41 to 635 s each on 16 vCPUs (AMD EPYC).", "r²SCAN+rVV10 single point on a slab in our DFT code, with a search for lower electronic states (144 atoms): 256 s on 16 vCPUs (AMD EPYC).", "optB88-vdW single point on a slab in our DFT code, with a search for lower electronic states (144 atoms): 76 s on 16 vCPUs (AMD EPYC).", "RPBE single point on a slab in our DFT code, with a search for lower electronic states (144 atoms): 65 s on 16 vCPUs (AMD EPYC).", "searches for saddles and their ends with a learned potential, and not DFT (175 atoms): 17 s on one shared H100.", "rev-vdW-DF2 relaxation of a held top in our DFT code, with the learned potential PET-MAD choosing the steps (175 atoms): 218 s on 16 vCPUs (AMD EPYC).", "rev-vdW-DF2 single point on a slab in our DFT code, with a search for lower electronic states (175 atoms): 493 s on 32 vCPUs (Intel Xeon).", "r²SCAN+rVV10 single point on a slab in our DFT code, with a search for lower electronic states (175 atoms): 856 s on 32 vCPUs (Intel Xeon).", "optB88-vdW single point on a slab in our DFT code, with a search for lower electronic states (175 atoms): 531 s on 32 vCPUs (Intel Xeon).", "RPBE single point on a slab in our DFT code, with a search for lower electronic states (175 atoms): 299 s on 32 vCPUs (AMD EPYC).", "rev-vdW-DF2 force constants of an adsorbate by finite differences in our DFT code, 6 runs (175 atoms): 1,327 to 3,003 s each on 16 vCPUs (AMD EPYC, Intel Xeon)."]}